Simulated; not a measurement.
{"formula": "Tl2InPu3O12", "space_group": "C2", "property": "relaxed structure and formation energy", "method": {"name": "r²SCAN", "program": "dft", "known_error": "On compounds of Pa to Cm in our tests, with or without rVV10, it missed over 50 measured formation enthalpies by 0.07 to 0.08 eV per atom and 147 volumes by 2.2% on average."}, "notes": ["A learned potential took the relaxation's first steps, and DFT finished it. No distortion of lower symmetry was looked for, except any that an order of spins or orbitals brings, so the crystal may be unstable against one.", "The values with spin–orbit coupling rest on a further run, with no atom moved and the spins started along c. All the others leave it out. With Pa to Cm we haven't tested the coupling's effect on the formation energy against measurement, and it can differ much between functionals and between programs.", "The hull is built from a list of measured and predicted phases of these elements, in the same method. Most of those were relaxed by a learned potential and then loosely by DFT, which in a few left the potential's cell as it was.", "In our tests the cohesive energies of Th to Cm missed by up to 1 eV per atom.", "Without spin–orbit coupling, which lowers free atoms of Tl, Pb, Bi and Po, the cohesive energy is too high.", "The density takes Pu's mass number as 244.", "A label such as Pu1 counts that element's sites, in the structure's order.", "Our list of phases has no other structure of this formula, so none was compared.", "A partly filled 5f shell has several states in r²SCAN, and a calculation can end in one that is up to 0.1 eV per atom above the lowest, with another gap and another ranking of the magnetic orders. An order of the 5f electrons can distort a crystal far more here than it really does: in our tests it strained a cubic one by 3.5%.", "The moments on plutonium are the spins alone, without the orbital moment, which opposes the spin and is usually as large or larger. The real moments on plutonium, and their order, may be quite different, or they may vanish.", "Plutonium has no stable isotope, so this crystal is radioactive.", "With spin–orbit coupling a gap in r²SCAN is usually too narrow, so it needn't be nearer the real one than the gap without.", "r²SCAN can choose the wrong magnetic order, or give one to a crystal that really has none."], "caution": "Some of these results are doubtful; see the notes after them.", "structure": {"cell": {"a": 12.925, "b": 7.915, "c": 7.679, "beta": 122.32}, "sites": [["Tl", "4c", 0.1825, 0, 0.4395], ["In", "2a", 0, 0.3601, 0], ["Pu", "2b", 0, 0.356, 0.5], ["Pu", "4c", 0.2491, 0.6085, 0.9989], ["O", "4c", 0.0675, 0.3487, 0.3177], ["O", "4c", 0.1193, 0.1744, 0.6717], ["O", "4c", 0.1215, 0.5314, 0.673], ["O", "4c", 0.1328, 0.1615, 0.0658], ["O", "4c", 0.1338, 0.5542, 0.0678], ["O", "4c", 0.1908, 0.859, 0.9353]], "relaxed_in": "r²SCAN", "before_relaxation": {"source": "a calculated one from the Alexandria database", "space_group": "R-3m", "cell": {"a": 7.981, "c": 18.502}, "sites": [["Tl", "6c", 0, 0, 0.3295], ["In", "3a", 0, 0, 0], ["Pu", "9d", 0.5, 0, 0.5], ["O", "18h", 0.1209, 0.8791, 0.1894], ["O", "18h", 0.1311, 0.8689, 0.9349]]}}, "values": {"formation_energy_eV_per_atom": -2.128, "energy_above_hull_meV_per_atom": 139, "cohesive_energy_eV_per_atom": 4.93, "band_gap_eV": 0.95, "gap_is_direct": false, "least_direct_gap_eV": 1.02, "density_g_per_cm3": 7.24, "volume_Å3_per_atom": 18.44, "magnetic_order": "ferrimagnetic", "kind_of_order_is_decided_in_this_method": false, "net_moment_μB_per_formula_unit": 3.0, "formation_energy_with_spin_orbit_eV_per_atom": -2.194, "band_gap_with_spin_orbit_eV": 0.8, "dimensions_of_bonding": 3, "is_polar": true, "nearest_neighbours_Å": {"Pu–O": 1.88, "In–O": 2.11, "Tl–O": 2.7}, "neighbours": {"Tl": "5 O at 2.70 to 3.09 Å [1 more O at 3.24 Å]", "In": "6 O (2 at 2.11, 2 at 2.16 and 2 at 2.18 Å) [InO₆ octahedron, angles 85 to 95°]", "Pu1": "6 O (2 at 1.98, 2 at 2.00 and 2 at 2.01 Å) [PuO₆ octahedron]", "Pu2": "6 O at 1.88 to 2.23 Å [PuO₆ octahedron, uneven bonds]", "O1": "1 Pu at 2.01 Å, 1 In at 2.11 Å and 2 Tl at 2.98 and 3.04 Å", "O2": "2 Pu at 2.00 and 2.23 Å (140° apart) and 1 Tl at 2.70 Å", "O3": "2 Pu at 1.98 and 2.22 Å (142° apart) and 1 Tl at 3.09 Å", "O4": "1 Pu at 1.89 Å, 1 In at 2.18 Å and 1 Tl at 2.88 Å", "O5": "1 Pu at 1.88 Å and 1 In at 2.16 Å", "O6": "2 Pu at 2.08 Å (144° apart)"}, "shortest_distances_of_other_pairs_Å": {"In–Pu": 3.78, "Tl–Pu": 3.86, "Pu–Pu": 3.96}, "lowest_mixture_of_other_formulas": [{"formula": "PuO2", "space_group": "Fm-3m", "share_of_atoms": 0.5, "formation_energy_eV_per_atom": -3.581, "structure_is_from": "the Materials Project"}, {"formula": "Tl2O3", "space_group": "Ia-3", "share_of_atoms": 0.278, "formation_energy_eV_per_atom": -0.783, "structure_is_from": "the Materials Project"}, {"formula": "In2O3", "space_group": "Ia-3", "share_of_atoms": 0.139, "formation_energy_eV_per_atom": -1.851, "structure_is_from": "the Materials Project"}, {"formula": "O2", "space_group": "C2/m", "share_of_atoms": 0.083, "formation_energy_eV_per_atom": -0.028, "structure_is_from": "the Materials Project"}], "energy_above_that_mixture_meV_per_atom": 139}, "notes_on_the_results": {"notes": ["The crystal's relaxation began in space group R-3m with 18 atoms in the primitive cell, and didn't keep that symmetry.", "Through its 5 O, Tl shares edges with 1 In and 3 Pu, and corners with 2 Tl (Tl–O–Tl 89°), 1 In and 1 Pu. Through its 6 O, In shares edges with 2 Tl, and corners with 2 Tl and 6 Pu. Through its 6 O, Pu1 shares edges with 4 Tl, and corners with 2 In and 4 Pu (Pu–O–Pu 140 to 142°). Through its 6 O, Pu2 shares an edge with 1 Tl, and corners with 1 Tl, 2 In and 4 Pu (Pu–O–Pu 140 to 144°).", "The formation energy is relative to hcp Tl, tetragonal In, distorted δ-Pu (not its usual form, antiferromagnetic in r²SCAN, unlike the real metal) and O₂ molecules.", "The magnetic order is undecided, since the lowest states are too close to rank with confidence.", "The band gap is indirect, from a point near k = (1, 0.43, −0.5) to Γ. Both edges of the gap belong to the majority spin. The least direct gap within one spin lies at a point near k = (0.9, 0.43, −0.45). r²SCAN puts the filled 5f levels of plutonium too high and the empty ones too low, so the real gap may be much wider than r²SCAN's, as it was by 1.5 to 2 eV in our tests of three dioxides. Here k is in the reciprocal axes of the conventional cell.", "Spin–orbit coupling changes the gap by at most a third, and on average narrows the direct gaps by under a third of the least one, so the bands are taken not to be inverted by it."]}, "run_times": {"relaxation_and_ground_state": ["The learned potential PET-OMat, first guess at the structure, which DFT may not use (18 atoms): 10 s on 4 vCPUs (Intel Xeon).", "r²SCAN single point, 26 runs: from 26 s (18 atoms, 4×4×4 k-mesh, light settings) to 16 min (36 atoms, 64 k-points, spin-polarised) on 4 vCPUs (Intel Xeon), summing to 1.8 h.", "r²SCAN single point, 28 runs (spin-polarised): from 17 s to 14 min (both of those: 36 atoms, 32 k-points, light settings) on 16 vCPUs, summing to 71 min.", "r²SCAN relaxation, 10 runs (spin-polarised): from 97 s (18 atoms, 5×5×5 k-mesh, 7 steps) to 21 min (36 atoms, 36 k-points, 14 steps) on 16 vCPUs, summing to 80 min.", "r²SCAN relaxation, 2 runs (18 atoms, 60 k-points, spin-polarised): 8.8 min (2 steps) and 11 min (6 steps) on 4 vCPUs (Intel Xeon).", "r²SCAN single point with band energies, 4 runs (18 atoms, spin-polarised): from 3.6 min (48 k-points, bands at 18 k-points) to 11 min (120 k-points, bands at 135 k-points) on 4 vCPUs (Intel Xeon), summing to 29 min.", "r²SCAN+SOC single point with band energies (18 atoms, 48 k-points, bands at 18 k-points): 26 min on 4 vCPUs (Intel Xeon).", "r²SCAN+SOC single point with band energies (18 atoms, 48 k-points, with a search for the band edges over many further k-points): 39 min on 16 vCPUs (Intel Xeon).", "Together these used 63 vCPU-hours."]}}